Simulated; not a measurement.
{"formula": "SrCo(CO3)2", "space_group": "P-1", "property": "refractive index and optical absorption", "method": {"name": "r²SCAN+U by independent particles, moved to HSE06's gap, without excitons, local fields, phonons or spin–orbit coupling", "program": "dft", "known_error": "We have no test on magnets, and in our tests on 54 other crystals with direct gaps over 1.2 eV, it missed the refractive index measured below the gap by 3% on average."}, "notes": ["In a magnet one shift for all transitions is crude, and those within an ion's own shell, which colour many such crystals, are missing.", "The onsets share the error of HSE06's gap. In our tests on 44 magnetic insulators of 3d metals, HSE06 missed the measured gap, mostly an edge of absorption, by 0.7 eV on average, and was usually too wide.", "The remaining notes are on the crystal's structure and ground state.", "The crystal's structure is within 0.1 Å of space group R-3.", "In our tests on oxides, the gap in r²SCAN with a U missed measured ones by 0.5 eV on average, and was about as often too wide as too narrow.", "r²SCAN+U can choose the wrong magnetic order, or give one to a crystal that really has none.", "With a U, an order of the d orbitals can distort a crystal far more than it really does."], "structure": {"cell": {"a": 4.904, "b": 4.908, "c": 6.219, "alpha": 90.47, "beta": 112.91, "gamma": 119.58}, "sites": [["Sr", "1a", 0, 0, 0], ["Co", "1g", 0, 0.5, 0.5], ["C", "2i", 0.4783, 0.2378, 0.7183], ["O", "2i", 0.2352, 0.5293, 0.2756], ["O", "2i", 0.2485, 0.2903, 0.7236], ["O", "2i", 0.4325, 0.9569, 0.7242]], "relaxed_in": "r²SCAN+U (U = 2.3 eV on Co)", "starting_structure": "a guess, made by putting other elements into a known structure and scaling its cell"}, "values": {"refractive_index_at_long_wavelengths": 1.69, "electronic_permittivity": 2.85, "refractive_index_at_589_nm": 1.71, "refractive_index_at_589_nm_by_polarisation": {"perpendicular to the ab plane": 1.58, "at 6° from b": 1.77, "at 23° from a": 1.77}, "birefringence_at_long_wavelengths": 0.183, "birefringence_at_589_nm": 0.194, "abbe_number": 55, "onset_of_direct_absorption_at_1_per_μm_eV": 5.28, "onset_above_band_gap_eV": 0.51, "onset_of_direct_absorption_at_10_per_μm_eV": 6.79, "direct_absorption_at_589_nm_per_μm": 0, "efficiency_of_an_ideal_solar_cell_0.5_μm_thick_by_direct_absorption_percent": 0.0}, "ground_state": {"method": "r²SCAN+U", "program": "dft", "energy_above_hull_meV_per_atom": 26, "magnetic_order": "antiferromagnetic"}, "notes_on_the_results": {"notes": ["Every transition is moved up by 1.26 eV, which makes the least direct gap 4.88 eV, as in HSE06. The band gap in HSE06 is 4.77 eV, and without phonons nothing is absorbed between the two.", "The transition across r²SCAN+U's least direct gap is forbidden or nearly so: its Kane energy 2|p|²/m is under 0.01 eV. No transition at that point up to 3.0 eV higher has a mean Kane energy of 1 eV.", "Direct absorption that is under 1 per μm, but can still matter in a thick piece, begins at the least direct gap of 4.88 eV.", "Some polarisation reaches 1 per μm at 4.97 eV, and at 5.84 eV all of them do, a spread of 0.87 eV. The first polarisation lies at 30° from a and the last at 15° from b, 88° apart. In between, the strongest absorption falls back to 0.55 per μm, at 5.64 eV.", "Up to 12 eV, the mean ε₂, smoothed, has peaks of 0.18 at 5.4 eV, 1.7 at 7.2 eV, 2.9 at 9.3 eV and 2.1 at 11.2 eV.", "The remaining notes are on the crystal's structure and ground state.", "The crystal's relaxation began in space group R-3 with 10 atoms in the primitive cell, and didn't keep that symmetry."]}, "run_times": {"this_property": ["HSE06 single point with band energies (20 atoms, 24 k-points, bands at 5 k-points, spin-polarised): 78 s on 16 vCPUs (AMD EPYC).", "r²SCAN+U single point with independent-particle optics, 2 runs (20 atoms, 180 k-points, spin-polarised): 44 s (1 k-point for the optics, 53 empty bands) and 18 min (74 empty bands) on 16 vCPUs (AMD EPYC).", "Together these used 5.4 vCPU-hours."]}}